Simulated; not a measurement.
{"formula": "PaBrCl3", "space_group": "C2/m", "property": "magnetic ground state among collinear orders", "method": {"name": "r²SCAN+rVV10", "program": "dft", "known_error": "On compounds of Ce, Yb and the actinides in our tests, it told rightly whether a magnet has a net moment or is an antiferromagnet in 29 of 41, and gave moments to 30 of 43 that have no magnetic order. Its competing phases and elements may have used any of our builds. Put on one zero, their energies agreed within 0.13 meV per atom in nine of ten, but about one magnetic run in fifty ended in another state."}, "notes": ["The moments are spins alone, and a site's is that within a sphere whose radius is about 0.4 of its atom's shortest bond.", "The values with spin–orbit coupling rest on a further run, with no atom moved and the spins started along c. All the others leave it out.", "Few compounds of Pa have been made, so a missing competing phase is likelier than usual.", "A partly filled 5f shell has several states in r²SCAN, and a calculation can end in one that is up to 0.1 eV per atom above the lowest, with another gap and another ranking of the magnetic orders. An order of the 5f electrons can distort a crystal far more here than it really does: in our tests it strained a cubic one by 3.5%.", "The moments on protactinium are the spins alone, without the orbital moment, which opposes the spin and is usually as large or larger. The real moments on protactinium, and their order, may be quite different, or they may vanish.", "r²SCAN puts the filled 5f levels of protactinium too high and the empty ones too low, so the real gap may be much wider than r²SCAN's, as it was by 1.5 to 2 eV in our tests of three dioxides.", "With spin–orbit coupling a gap in r²SCAN+rVV10 is usually too narrow, so it needn't be nearer the real one than the gap without."], "caution": "Some of these results are doubtful; see the notes after them.", "structure": {"cell": {"a": 11.463, "b": 8.371, "c": 8.618, "beta": 138.49}, "sites": [["Pa", "4i", 0.1257, 0, 0.3695], ["Br", "4i", 0.2145, 0, 0.7757], ["Cl", "4i", 0.1954, 0, 0.1328], ["Cl", "8j", 0.0532, 0.312, 0.3184]], "relaxed_in": "r²SCAN+rVV10", "starting_structure": "a calculated one from the Open Quantum Materials Database"}, "values": {"magnetic_order": "antiferromagnetic", "kind_of_order_is_decided_in_this_method": true, "net_moment_μB_per_formula_unit": 0.0, "site_moments_μB": {"Pa": [0.92, -0.92]}, "with_spin_orbit": {"sizes_of_spin_moments_μB": {"Pa": 0.85}}, "without_it_on_the_same_k_points": {"sizes_of_spin_moments_μB": {"Pa": 0.92}}, "list_of_orders": [{"order": "the ground state's order (spins opposed in all of the Pa–Pa pairs at 4.59 Å, all at 4.62 Å and all at 4.81 Å)", "energy_meV_per_magnetic_atom": -2.2}, {"order": "spins opposed in all of the Pa–Pa pairs at 4.59 Å, none at 4.62 Å and all at 4.81 Å", "energy_meV_per_magnetic_atom": -1.6}, {"order": "spins opposed in all of the Pa–Pa pairs at 4.59 Å, none at 4.62 Å and none at 4.81 Å", "energy_meV_per_magnetic_atom": -1.1}, {"order": "spins opposed in none of the Pa–Pa pairs at 4.59 Å, all at 4.62 Å and all at 4.81 Å", "energy_meV_per_magnetic_atom": -1.0}, {"order": "parallel spins", "energy_meV_per_magnetic_atom": 0}]}, "ground_state": {"method": "r²SCAN+rVV10", "program": "dft", "energy_above_hull_meV_per_atom": 4}, "notes_on_the_results": {"notes": ["By their coarse meshes of k-points, the list's energies can be several meV off.", "Spins are opposed in all of the Pa–Pa pairs at 4.59 Å and in all at 4.62 Å. The spins form alternating (1 1 −1) layers, 3.1 Å apart.", "This is the lowest state found from 28 collinear starts. The list's distances and energies, per Pa, are from rougher runs with fewer k-points, on one structure close to the final one. With the two compared states relaxed and with the full k-points, this state lies 2.2 meV per Pa below parallel spins. Started afresh on this order's own structure, and relaxed, parallel spins lie 2.2 meV per Pa above it. The list leaves out further states, from −0.7 up.", "The states in the list of orders may have different fillings of the f orbitals, and much of their differences in energy may not be a coupling of the spins.", "Parallel spins gain 530 meV per Pa by a distortion that changes the crystal's symmetry, to which an opposed order led, and the comparison allows for that. Much of that gain may come from another filling of the f orbitals, and not from the atoms' moves."]}}